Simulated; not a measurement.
{"title": "Selective deposition: MoCl₅ [molybdenum pentachloride] on a layer of the inhibitor C₆H₆ [benzene] on bare Mo(110)", "layer": {"each_molecule_binds_by": "C₆H₆ → C₆H₅* + ½ H₂", "molecules_in_the_full_cell": 4, "molecules_per_nm2": 2.6, "note": "The layer is taken as given here, whether or not it would form and last at a process's temperature."}, "notation": "A star marks what is bound to the surface, and an inhibitor's group is written as its formula in square brackets.", "series": [{"series": "Selective deposition: MoCl₅ [molybdenum pentachloride] on a layer of C₆H₆ [benzene] on each surface", "what_changes": "the surface"}, {"series": "Selective deposition: each precursor on a layer of C₆H₆ [benzene] on bare Mo(110)", "what_changes": "the precursor"}, {"series": "Selective deposition: MoCl₅ [molybdenum pentachloride] on a layer of each inhibitor on bare Mo(110)", "what_changes": "the inhibitor"}], "method": {"slab": "The slab was cut from the bulk crystal, with 4 atomic layers. The lowest 2 are held at the bulk's places. Its pattern was then repeated in a wider cell. Learned potentials proposed the layer's packing. For this record DFT relaxed all but the 44 held atoms of the slab's 132 (Mo₈₈C₂₄H₂₀), in a periodic cell of 12.96 by 13.34 Å at 117° (1.54 nm²) that is 27.5 Å high. Those atoms and that height are the full layer's.", "dft": "Plane-wave PAW DFT, with a cutoff of 510 eV (around which the plane waves fade out), a 2×2 mesh of k-points shifted from Γ by 0.5 and 0.5 of a step, Gaussian smearing of 0.2 eV and a dipole correction. Each gas is one molecule in a box, at the same cutoff. Structures were converged on r²SCAN+rVV10's own forces, to 0.05 eV/Å, or at worst 0.1, unless a doubt says otherwise, by our optimiser, in which a learned potential only chooses the next point. Each energy is then a single point with a search for lower electronic states, magnetic ones included. The values in optB88-vdW and rev-vdW-DF2 are such single points on r²SCAN+rVV10's structures, and not those methods' own minima or saddles.", "search": "The structures were proposed by the potential PET-MAD (PET-MAD-S 1.6, learned from r²SCAN without spin), with D3(BJ) added. For binding, the whole precursor was dropped on the layer from up to 32 starts, and the lowest were briefly annealed with the layer. A reaction's own start counts as bound too, unless the potential's way in to it has a hump that would hinder it. A lower start behind such a hump is noted, or listed as a reaction if it binds by over 1.8 eV. Each search's energies count from the lowest, in DFT, of a few forms of the layer alone, among them any lower one that it had itself made. These reactions were searched, unless a note says otherwise: the sort that is fastest on the clean face and up to two others, at the roomiest places that the layer leaves, and the likeliest of a few sorts of attack on the inhibitor. For each, the precursor was lowered into the layer from up to 32 starts, held with its bonds half made, and annealed. The lowest structures were climbed to saddles, or scanned along those bonds. Where the top was low, the precursor was also drawn back out by stages, to look for a higher point on its way in. DFT then converged the best path's top and its products, but didn't follow the path between them. A saddle has a negative curvature in DFT along the reacting bonds, and may have soft unstable motions besides. Where none was reached, the top is a structure that springs held, without the springs' energy, which can lie above or below the true saddle. Where the way in has a top too, the values are for the one whose free energy at 500 K is estimated to be higher, and each rate takes whichever is higher by its own method and temperature. A second learned potential also annealed some of the best structures, and its structure is used where DFT found that clearly lower. A lower pose or path, or another reaction altogether, may exist.", "warnings": "The optimiser's points go through the program's interface for dynamics, which can warn of a trajectory's energy whenever the search jumps to an unrelated structure. A real change of electronic state at a given structure shows against its single point, and is then listed as a doubt.", "states": "All of these are r²SCAN+rVV10's, unless a key names another method. An atom's number is its place in the cell, and a bonded neighbour is any atom within about 1.3 times the sum of the covalent radii, which at a saddle can be a mere contact. Energies count from the surface before the step, with any arriving gas far away. Atoms' moments are Hirshfeld's. The dipole is the whole cell's, and is positive where its positive end is on top. The room above a site is the mean distance to the inhibitors' nearest heavy atom from points 1.5, 3 and 4.5 Å above it, each counted up to 6 Å. Positions are those of the precursor and the atoms that hold it, with the vacuum along +z.", "rates": "Rates are by transition-state theory, from each named method's energies on r²SCAN+rVV10's structures, with a value for each temperature. The spread is the range of the methods' logarithms. rev-vdW-DF2 and optB88-vdW are close kin, so their agreement shows little. Gases are ideal, with their translation, rigid rotation, symmetry number and spin. Vibrations from the clean face are r²SCAN+rVV10's harmonic ones for the same sort of state without the inhibitor, so they leave out any entropy that crowding takes. Estimated vibrations come from a rule of ours, which turns a gas's rigid motions into soft vibrations and is fitted to calculated ones, so their prefactors are only typical ones. On 919 calculated states, most of them outside that fit, it misses the free energy's thermal part by 12% on average (about 13-fold in a rate at 280 °C), and by far more with bulky ligands, so it's shifted to match a like calculated state where there is one. Every site is taken to cover 0.2 nm², to match the calculated one, to ignore its neighbours and to trap each molecule that strikes it while it's empty. Desorption follows from that by detailed balance. “At once” marks a constant over kT/h, about 10¹³ s⁻¹, where this theory fails and no spread is given. A reaction's rate is how fast an unreacted site is converted for good, if that were its only reaction. A product can fall back until its by-product leaves, or until a further step uses it up, which is assumed to take a second. Only the time that a site spends unreacted is counted, so a rate can exceed that step's. A reaction with no barrier, whose product lies below the bound molecule, is taken straight from the gas, with no wait as that molecule, so its rate is an upper limit. The rate includes the wait for a molecule, so it can't exceed the collisions, and methods that all reach that limit may still differ on the barrier. Tunnelling, other conformers and a weakly bound molecule's free gliding are left out, so the spread isn't the whole error. These are single steps on an ideal face, and not rates of growth."}, "known_errors": ["This method's transition states missed our check against measurements: r²SCAN+rVV10 put 18 of 19, mostly of small molecules on silicon and metals, lower against the gas than experiments do, and was off by 0.38 eV on average (76% of their mean size, or 3.7 decades in a rate at 250 °C), and rev-vdW-DF2 by 0.30 eV (59%). A second check judged r²SCAN+rVV10's mean errors by pass marks that we fixed beforehand. Its measurements are mostly of small molecules, and its desorptions mostly of weakly bound ones, near 200 K. The 55 free-energy barriers to desorption from metals were 22% off, mostly too high, which passes, but is no better than guessing one value for all (rev-vdW-DF2 was 30% off, mostly too low, and misses). Without Au and Ag r²SCAN+rVV10's error is 32%, which would miss. The 31 on bare oxides and graphite were 18% off, which passes (rev-vdW-DF2 was 29% off, and misses). The 20 prefactors of desorption were 1.5 decades off, mostly too high, which only just passes, but is no better than guessing one value for all. The 16 free-energy barriers to a first reaction on metals were 26% off, mostly too low, which misses (rev-vdW-DF2 was 26% off, mostly too low, and misses). The 14 free-energy barriers to a layer's decomposition on metals were 51% off, mostly too high, which misses, and is no better than guessing one value for all (rev-vdW-DF2 was 50% off, and misses). The worst was four times too high, in a perfect layer that left its fragments no free site, and 3 more layers gave no value. The 10 chances that a precursor reacts at a collision were 4.2 decades off, too high in 8, which misses, and is no better than guessing one value for all (rev-vdW-DF2 was 4.0 decades off, too high in 8, and misses). About half of those references are our estimates from the dose that saturates a face, whereas the calculation is for its best site. The 12 chances that H₂ or CH₄ reacts at a collision with a metal were 1.6 decades off, too high in 12, which passes (rev-vdW-DF2 was 1.0 decades off, too high in 10, and passes). The 43 full layers' densities were 27% off, which misses. On metals the outcome was right for 42 of 43 molecules that react on heating, and 18 of 27 that leave whole, which misses. Another 5 of its slowest cases hadn't ended. No rate was checked for a precursor of Mo, Ru or Hf, on a native oxide, or for any precursor on a layer.", "The layer is one packing in a small periodic cell, on an ideal slab, and a missing molecule repeats in every cell. A real layer has a range of gaps, and boundaries and dirt, and can spread aside to make room. A co-reactant can also change it, as by hydrolysing a silane's remaining ligands. So these numbers don't say whether a real film grows. No barrier in a layer has been checked against a measurement.", "Forty cases on layers were searched again, from another seed and with twice the effort. In r²SCAN+rVV10, 76 bound states moved by 0.06 eV on average (5% of the binding), and three were lower by 0.2 to 0.9 eV. 126 reactions' tops moved by 0.15 eV (13% of their mean distance from the gas's level): 12 were lower by 0.2 to 1.3 eV, and 14 higher by 0.2 to 1.0. So the fastest rate at 250 °C moved over a hundredfold on 17 of 75 faces. Both searches share their potentials and their rules for sites, and can miss the same path.", "Outside the rates, energies are electronic ones, extrapolated to no smearing, with no zero-point, thermal or entropy terms and no spin–orbit coupling. They hold for this slab and coverage, and the slab's size wasn't varied for this case.", "These are calculated steps on ideal slabs, and no forecast of whether or where a film grows, even where the methods agree. A rule that we built on such steps called 22 of 50 published cases of selective deposition rightly (44%), where always saying “no selectivity” gets 25."], "on_the_full_layer": {"the_layer_alone": {"room_above_the_roomiest_site_Å": 2.8, "work_function_eV": 3.43, "dipole_e_Å": 1.19}, "binding": {"doubts": ["Some of these results are doubtful; see the notes after them."], "value": {"quantity": "adsorption energy of the whole precursor, which is negative where it binds", "eV": {"r²SCAN+rVV10": -1.92, "optB88-vdW": -1.67, "rev-vdW-DF2": -1.45}, "agreement": "The slab's 3 methods with dispersion agree on the sign, and span 0.47 eV, or 24% of r²SCAN+rVV10's value."}, "held_by": "the charge that it has traded with the surface, with no bond or hydrogen bond, going by distances", "shortest_distances_Å": {"its Cl to an inhibitor's H": 2.58}, "height_of_its_Mo_above_the_undisturbed_layer's_highest_heavy_atom_Å": 3.0, "bader_charge_of_the_bound_molecule_e": -0.86, "notes_on_the_results": {"doubts": ["The bound precursor is partly or wholly an ion, with no bond to the face or the layer. Such ions repel, so this binding holds only for about one to a cell, and doesn't show that they would fill the sites. No hybrid checked that transfer of charge, which semilocal functionals tend to overstate."]}}, "reactions": [{"sort": "scission of its Mo–Cl bond", "equation": "MoCl₅ → MoCl₄* + Cl*, where the product has changes beyond this equation (1 more Cl parted from the Mo)", "outcome": "No barrier to the change of bonds was calculated, since in the learned potential this path's top lay over 0.4 eV under the gas, and the precursor didn't stay whole at its start.", "doubts": ["Some of these results are doubtful; see the notes after them."], "values": [{"quantity": "reaction energy with all the products on the surface, from the layer and the gas apart", "eV": {"r²SCAN+rVV10": -3.6, "optB88-vdW": -3.14, "rev-vdW-DF2": -3.12}, "agreement": "The slab's 3 methods with dispersion agree on the sign, and span 0.48 eV, or 13% of r²SCAN+rVV10's value."}], "states": [{"state": "the products on the surface", "energy_eV": -3.6, "lengths_Å": {"Mo133–Cl135": 3.1, "Mo133–Mo83": 2.66, "Cl135–Mo87": 2.48}, "height_of_its_Mo_above_the_undisturbed_layer's_highest_heavy_atom_Å": 0.1, "bonded_neighbours_Å": {"Mo83": "Cl135 2.58, 11 Mo at 2.63 to 3.20", "Mo87": "Cl135 2.48, 10 Mo at 2.64 to 3.15", "Mo133": "C102 2.04, Cl136 2.41, Cl134 2.42, Cl137 2.44, Mo83 2.66, Mo79 3.11, Mo84 3.18", "Cl135": "Mo82 2.47, Mo87 2.48, Mo83 2.58"}, "bader_charges_e": {"Mo83": 0.13, "Mo87": 0.23, "Mo133": 1.27, "Cl135": -0.61}, "moments_muB": {"cell": 1.06, "Mo83": -0.12, "Mo87": -0.01, "Mo133": 1.08, "Cl135": 0.01}, "work_function_eV": 4.47, "dipole_e_Å": 0.31}], "positions_Å": {"the products on the surface": "Mo77 11.86 10.37 12.58; Mo78 11.38 7.60 12.69; Mo79 10.99 4.89 12.74; Mo82 9.18 9.71 12.65; Mo83 8.70 6.99 12.76; Mo84 8.32 4.40 12.72; Mo87 6.41 9.15 12.59; C102 10.98 4.77 14.88; Mo133 9.45 6.10 15.15; Cl134 8.13 6.58 17.12; Cl135 7.90 8.71 14.52; Cl136 11.07 7.28 16.49; Cl137 7.87 4.24 15.11; Cl138 10.82 9.41 14.48"}, "notes_on_the_results": {"doubts": ["The search moved inhibitors by up to 2.7 Å across the face, and the energies include that. No barrier to those moves was calculated, so the layer may block more than this shows.", "Bonds that the equation doesn't show have changed in the products on the surface (Mo133–Cl138 parted), and its energy includes that."]}}], "not_searched": ["No further reaction was searched, since in the learned potential the precursor reacts freely with the face itself."], "rates": {"celsius": [250, 400, 550], "gas_pressure_Pa": 10, "log10_collisions_with_a_site_per_second": [4.1, 4.1, 4.0], "the_whole_molecule": {"vibrations": "estimated", "entropy_of_adsorption_J_per_mol_K_at_400_C_and_1_bar": -172, "desorption": {"log10_prefactor_per_second_at_400_C": 16.8, "arrhenius_activation_energy_eV_at_400_C": {"r²SCAN+rVV10": 1.77, "rev-vdW-DF2": 1.3, "optB88-vdW": 1.53}, "log10_rate_constant_per_second": {"r²SCAN+rVV10": [-0.2, 3.6, 6.0], "rev-vdW-DF2": [4.2, 7.1, 8.8], "optB88-vdW": [2.1, 5.4, 7.5], "spread": [4.4, 3.5, 2.8]}}, "log10_share_of_sites_taken_if_it_did_not_react": {"r²SCAN+rVV10": [0.0, -0.1, -2.0], "rev-vdW-DF2": [-0.4, -3.0, -4.8], "optB88-vdW": [0.0, -1.3, -3.4], "spread": [0.4, 2.9, 2.8]}}, "reactions": [{"equation": "MoCl₅ → MoCl₄* + Cl*, where the product has changes beyond this equation (1 more Cl parted from the Mo)", "note": "No barrier was found on the path to its product, so its rate is an upper limit.", "vibrations": "from the clean face and estimated", "log10_chance_that_a_colliding_molecule_reacts_before_it_leaves": {"r²SCAN+rVV10": [0.0, 0.0, 0.0], "rev-vdW-DF2": [0.0, 0.0, -0.2], "optB88-vdW": [0.0, 0.0, -0.2], "spread": [0.0, 0.0, 0.2]}, "log10_rate_per_site_per_second": {"r²SCAN+rVV10": [4.1, 4.1, 4.0], "rev-vdW-DF2": [4.1, 4.1, 3.8], "optB88-vdW": [4.1, 4.1, 3.9], "spread": [0.0, 0.0, 0.2]}}]}}, "on_the_layer_with_one_molecule_missing": {"the_layer_alone": {"room_above_the_roomiest_site_Å": 4.5, "work_function_eV": 3.64, "dipole_e_Å": 1.02}, "binding": {"value": {"quantity": "adsorption energy of the whole precursor, which is negative where it binds", "eV": {"r²SCAN+rVV10": -6.58, "optB88-vdW": -5.97, "rev-vdW-DF2": -6.01}, "agreement": "The slab's 3 methods with dispersion agree on the sign, and span 0.61 eV, or 9% of r²SCAN+rVV10's value."}, "held_by": "bonding of its Mo to the face's Mo and bonding of its Cl to the face's Mo", "shortest_distances_Å": {"its Cl to the face's Mo": 2.45, "its Mo to the face's Mo": 2.6}, "height_of_its_Mo_above_the_undisturbed_layer's_highest_heavy_atom_Å": -0.2, "bader_charge_of_the_bound_molecule_e": -1.89, "notes": ["In rev-vdW-DF2 the atoms' moments differ much from r²SCAN+rVV10's in the bound precursor."]}, "reactions": [{"sort": "scission of its Mo–Cl bond", "equation": "MoCl₅ → MoCl₄* + Cl*", "outcome": "Its products lie above any top that was found, so it rises to them.", "values": [{"quantity": "reaction energy with all the products on the surface, from the layer and the gas apart", "eV": {"r²SCAN+rVV10": -6.33, "optB88-vdW": -5.71, "rev-vdW-DF2": -5.83}, "agreement": "The slab's 3 methods with dispersion agree on the sign, and span 0.62 eV, or 10% of r²SCAN+rVV10's value."}], "notes": ["In rev-vdW-DF2 the atoms' moments differ much from r²SCAN+rVV10's in the reaction's top."], "states": [{"state": "the products on the surface", "energy_eV": -6.33, "lengths_Å": {"Mo122–Cl124": 3.47, "Mo122–Mo86": 2.61, "Cl124–Mo81": 2.47}, "height_of_its_Mo_above_the_undisturbed_layer's_highest_heavy_atom_Å": -0.3, "bonded_neighbours_Å": {"Mo81": "Cl124 2.47, 11 Mo at 2.65 to 3.19", "Mo86": "11 Mo at 2.61 to 3.28, Cl125 2.65, Cl123 2.72", "Mo122": "Cl127 2.34, Cl125 2.42, Cl126 2.43, Cl123 2.62, Mo82 2.59, Mo86 2.61, Mo81 2.74, Mo87 3.25", "Cl124": "Mo81 2.47, Mo80 2.48, Mo76 2.63"}, "bader_charges_e": {"Mo81": 0.28, "Mo86": 0.2, "Mo122": 0.9, "Cl124": -0.62}, "work_function_eV": 4.14, "dipole_e_Å": 0.59}], "positions_Å": {"the products on the surface": "Mo68 -2.70 -0.54 12.64; Mo76 5.40 1.05 12.68; Mo80 3.09 3.24 12.60; Mo81 2.62 0.47 12.66; Mo82 2.36 -2.16 12.70; Mo83 1.92 -4.82 12.72; Mo85 0.42 2.69 12.55; Mo86 -0.04 0.08 12.67; Mo87 -0.37 -2.62 12.58; Mo122 1.34 -0.85 14.69; Cl123 0.38 1.59 14.88; Cl124 3.64 1.75 14.51; Cl125 -1.05 -1.22 14.75; Cl126 1.77 -3.22 14.99; Cl127 2.66 -0.49 16.59"}}], "not_searched": ["No further reaction was searched, since in the learned potential the precursor reacts freely with the face itself."], "note_on_the_rates": "The bound precursor hardly leaves at these temperatures, so its metal is taken up however slowly it then reacts.", "rates": {"celsius": [250, 400, 550], "gas_pressure_Pa": 10, "log10_collisions_with_a_site_per_second": [4.1, 4.1, 4.0], "the_whole_molecule": {"vibrations": "estimated", "entropy_of_adsorption_J_per_mol_K_at_400_C_and_1_bar": -195, "desorption": {"log10_prefactor_per_second_at_400_C": 18.1, "arrhenius_activation_energy_eV_at_400_C": {"r²SCAN+rVV10": 6.44, "rev-vdW-DF2": 5.87, "optB88-vdW": 5.83}, "log10_rate_constant_per_second": {"r²SCAN+rVV10": [-44.0, -30.2, -21.4], "rev-vdW-DF2": [-38.6, -25.9, -17.9], "optB88-vdW": [-38.1, -25.6, -17.6], "spread": [5.9, 4.6, 3.8]}}, "log10_share_of_sites_taken_if_it_did_not_react": {"r²SCAN+rVV10": [0.0, 0.0, 0.0], "rev-vdW-DF2": [0.0, 0.0, 0.0], "optB88-vdW": [0.0, 0.0, 0.0], "spread": [0.0, 0.0, 0.0]}}, "reactions": [{"equation": "MoCl₅ → MoCl₄* + Cl*", "note": "Its energy rises all the way to its products, with no transition state. By r²SCAN+rVV10 at 250 °C its product mostly falls back, so its rate rests on the assumed further step, and would be higher if that is quicker, as when its parts move apart on the metal or one of them desorbs.", "vibrations": "from the clean face and estimated", "log10_rate_of_first_reaching_its_product_per_site_per_second": {"r²SCAN+rVV10": [4.1, 4.1, 4.0], "rev-vdW-DF2": [4.1, 4.1, 4.0], "optB88-vdW": [4.1, 4.1, 4.0], "spread": [0.0, 0.0, 0.0]}, "log10_rate_per_site_per_second": {"r²SCAN+rVV10": [-2.4, -1.9, -1.6], "rev-vdW-DF2": [-1.8, -1.4, -1.1], "optB88-vdW": [-2.5, -1.9, -1.6], "spread": [0.7, 0.5, 0.5]}}]}}, "run_times": ["annealing of the layer with the learned potential PET-MAD and D3(BJ), 2 runs (121 to 132 atoms): 218 to 293 s each on 16 vCPUs (AMD EPYC, Intel Xeon).", "search for the precursor's poses on the layer with the learned potential PET-MAD and D3(BJ), 2 runs (127 to 138 atoms): 524 to 530 s each on 16 vCPUs (AMD EPYC).", "search for the precursor's reaction in the layer with the learned potential PET-MAD and D3(BJ), 2 runs (127 to 138 atoms): 1,799 to 2,232 s each on 16 vCPUs (AMD EPYC).", "r²SCAN+rVV10 relaxation of a molecule in the DFT code, with the learned potential PET-MAD choosing the steps (6 atoms): 102 s on 8 vCPUs (AMD EPYC).", "r²SCAN+rVV10 single point of a molecule in the DFT code, with a search for lower electronic states (6 atoms): 49 s on 8 vCPUs (AMD EPYC).", "r²SCAN+rVV10 relaxation, with the learned potential PET-MAD choosing the steps, 7 runs (127 to 138 atoms): 872 to 2,670 s each on 32 vCPUs (AMD EPYC, Intel Xeon).", "anneals by molecular dynamics, and relaxations with a learned potential, and not DFT, 3 runs (127 to 138 atoms): 84 to 150 s each on one shared H100.", "r²SCAN+rVV10 single point, with a search for lower electronic states, 5 runs (127 to 138 atoms): 349 to 1,407 s each on 32 vCPUs (AMD EPYC, Intel Xeon).", "r²SCAN+rVV10 relaxation, with the learned potential PET-MAD choosing the steps, 2 runs (121 to 132 atoms): 218 to 262 s each on 16 vCPUs (Intel Xeon).", "r²SCAN+rVV10 single point, with a search for lower electronic states, 2 runs (121 to 132 atoms): 3,102 to 3,496 s each on 16 vCPUs (Intel Xeon).", "rev-vdW-DF2 single point, with a search for lower electronic states, 3 runs (121 to 132 atoms): 529 to 878 s each on 16 vCPUs (Intel Xeon).", "optB88-vdW single point, with a search for lower electronic states, 3 runs (121 to 132 atoms): 467 to 736 s each on 16 vCPUs (AMD EPYC, Intel Xeon).", "rev-vdW-DF2 single point of a molecule in the DFT code, with a search for lower electronic states (6 atoms): 35 s on 8 vCPUs (AMD EPYC).", "optB88-vdW single point of a molecule in the DFT code, with a search for lower electronic states (6 atoms): 52 s on 8 vCPUs (AMD EPYC).", "rev-vdW-DF2 single point, with a search for lower electronic states, 4 runs (127 to 138 atoms): 197 to 902 s each on 32 vCPUs (AMD EPYC, Intel Xeon).", "optB88-vdW single point, with a search for lower electronic states, 4 runs (127 to 138 atoms): 561 to 743 s each on 32 vCPUs (Intel Xeon).", "r²SCAN+rVV10 search for a saddle in the DFT code, with the learned potential PET-MAD choosing the steps (127 atoms): 4,781 s on 32 vCPUs (Intel Xeon)."]}